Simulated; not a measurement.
{"layers_of": "CH3O", "formula": "CH3O", "series": "Only the coverage changes.", "face": "ε-TaN(10-11)", "about": "Part of a network of reactions for the thermal atomic layer deposition of TaN on itself. The slab was cut from the crystal at rev-vdW-DF2's lattice (a = 5.210, c = 2.913 Å), and is 9.2 Å thick, with its lowest 58% of atoms held and N outermost. In rev-vdW-DF2 it had the lowest surface energy of 12 endings with the film's own formula, of 4 low-index faces that aren't polar, each in its smallest cell. In rev-vdW-DF2's tests of this slab with Cl, CO and an adatom, a finer k-mesh than the energies' moved an energy of adsorption by up to 0.02 eV (0.7%), a wider cell (where the site was the same) by 0.006 eV (0.3%), and more held layers by 0.03 eV (1.1%), where the percentages are of those energies' mean size. Vibrations are taken on a rigid slab, so by the reduced mass the stretch of a bond to one of its N, other than H's, can be a quarter or more too low. The film is taken to be this form of the crystal, though it may grow in another, or be amorphous.", "method": "Plane-wave PAW DFT in our DFT code. rev-vdW-DF2 made the structures and vibrations, from starts that learned potentials proposed, and r²SCAN+rVV10, optB88-vdW and RPBE are single points on those structures. optB88-vdW is close kin to rev-vdW-DF2, so their agreement shows little. RPBE has no dispersion, so it binds large fragments too weakly, to the slab and to each other. A star marks what is adsorbed. Energies are electronic, with no zero-point energy unless they say so. PET-MAD ran with D3 dispersion. The slab is Ta48N48, with its lowest 56 atoms held, in a cell of 1.12 nm² by 27.5 Å, with a dipole correction. Its k-mesh is 2×2 shifted for structures and 3×3 shifted for energies, which are extrapolated from a Gaussian smearing of 0.2 eV. Each energy had a search for lower electronic states. rev-vdW-DF2's also tested for a magnet, and the other methods have spin only where it found one. Each layer is the lowest that was found with every copy whole and touching the slab, and with no atom of the slab over about 1.8 Å from its site. It has to repeat with the cell, so an order that doesn't fit is missed. Copies may not come within bonding distance, of about 1.25 single bonds, except by metal, Si or B atoms, or as bare P. Nothing here tests a layer against breaking up, or against a compound of the film.", "known_errors": ["Against 9 binding energies of H, O and small molecules on Ru, Rh and Ir, derived from measurements, the mean absolute error was 0.33 eV (29% of the mean size) in rev-vdW-DF2, 0.49 (43%) in r²SCAN+rVV10, 0.33 (29%) in optB88-vdW and 0.29 (25%) in RPBE. In rev-vdW-DF2, all of them were too strong. RPBE's error is mostly that of NH₃ and two alkanes, which it binds too weakly or not at all. In rev-vdW-DF2, 7 differences between them of over 0.2 eV (0.61 on average) were 25% off, and 100% had the right sign. So rev-vdW-DF2 missed our pass mark (0.2 eV and 25%, with differences under 50% off and 85% right in sign). Trends between faces are barely tested. No measured case had a halogen, a precursor or a large ligand, or was on Mo or a compound.", "Against the 7 densest layers seen in vacuum on Ru and Rh, the mean absolute error was 0.10 of a layer (17% of the mean size) in rev-vdW-DF2, 0.14 (23%) in r²SCAN+rVV10, 0.10 (17%) in optB88-vdW and 0.08 (14%) in RPBE. Ours end where one more molecule binds by under 30 kT, partly at assumed temperatures, and Cl's and Br's were 56% and 31% too dense in rev-vdW-DF2, though slow sticking may limit the measured ones. Against 2 measured falls of binding with coverage on Ru, the mean absolute error was 0.18 eV (41% of the mean size) in rev-vdW-DF2, 0.15 (34%) in r²SCAN+rVV10, 0.18 (40%) in optB88-vdW and 0.07 (16%) in RPBE. So rev-vdW-DF2 met our pass mark (20% in the layers, and 0.2 eV and 50% in the falls). No measured case was of a large ligand, or on Mo or a compound.", "For 42 random fragments and faces, a search twice as long from another seed differed by 0.010 eV a copy on average over 216 counts (4% of their mean change with coverage), and 0.24 at worst, where no atom of the slab had moved by over 0.8 Å. Where one had, it was 0.037 eV a copy on average over 69 counts (11% of their mean change with coverage), and 0.23 at worst.", "In 54 random cases with no spin in the narrower cells, VASP's r²SCAN+rVV10 gave the changes in a copy's mean energy with coverage within 0.011 eV of this program's on average (2.4% of their mean size), and 0.05 eV at worst."], "search": "At each count the learned potential PET-MAD began 64 to 112 relaxations, of ordered and random arrangements and of changes to the lowest. Another learned potential also ranked the lowest, with short anneals. DFT relaxed up to 5 of each count, and a lower one may exist.", "reaction": "CH4(g) + H2O(g) → CH3O* + 1.5 H2(g)", "how_to_read": "A further copy's energy is the mean for those added since the row before. Structures have z from the clean slab's highest atom, and leave out H. Distances between copies leave out H. Only the last listed copy vibrates, with everything else still, and it needn't be a typical one.", "clean_face_in_rev-vdW-DF2": {"sides_Å": [[10.74, 0.0], [0.0, 10.42]], "repeats_of_its_smallest_cell": 4, "work_function_eV": 4.28, "highest_atoms_Å": "N 3.90 6.23 -2.36; N 9.27 8.84 -2.36; N 3.90 1.02 -2.36; N 9.27 3.63 -2.36; N 3.04 3.61 -1.82; N 8.41 6.21 -1.82; N 3.04 8.82 -1.82; N 8.41 1.00 -1.82; Ta 4.98 2.63 -1.22; Ta 10.35 5.23 -1.22; Ta 4.98 7.84 -1.22; Ta 10.35 0.02 -1.22; Ta 1.49 2.60 -0.89; Ta 6.86 5.21 -0.89; Ta 1.49 7.81 -0.89; Ta 6.86 0.00 -0.89; N 1.63 5.80 -0.83; N 7.01 8.41 -0.83; N 1.64 0.59 -0.83; N 7.01 3.20 -0.83; Ta 3.73 5.24 -0.56; Ta 9.10 7.85 -0.56; Ta 3.73 0.03 -0.56; Ta 9.10 2.64 -0.56; N 10.74 3.59 0.00; N 5.37 6.20 0.00; N 10.74 8.80 0.00; N 5.37 0.99 0.00"}, "layers": [{"copies": 1, "per_nm²": 0.9, "each_further_copy_eV": {"rev-vdW-DF2": -1.16, "r²SCAN+rVV10": -1.23, "optB88-vdW": -1.28, "RPBE": -0.3, "range": "0.98 eV, 99% of their mean size (0.12 eV without RPBE)", "signs": "agree"}, "in_rev-vdW-DF2": {"copies_by_their_bonds": {"O to 2 Ta": 1}, "bonds_to_the_slab_Å": {"O–Ta": "2.08 to 2.20"}, "mean_bader_charge_e": -0.64, "work_function_eV": 3.89, "largest_move_of_a_slab_atom_Å": 0.07, "the_last_copy's_wavenumbers_cm-1": "93 111 168 268 311 421 992 1129 1145 1411 1432 1438 2923 2995 3024", "structure_Å": "C 10.31 0.96 1.86; O 9.64 1.02 0.59"}}, {"copies": 2, "per_nm²": 1.8, "each_further_copy_eV": {"rev-vdW-DF2": -1.15, "r²SCAN+rVV10": -1.21, "optB88-vdW": -1.29, "RPBE": -0.51, "range": "0.78 eV, 75% of their mean size (0.14 eV without RPBE)", "signs": "agree"}, "mean_of_all_copies_eV": {"rev-vdW-DF2": -1.15, "r²SCAN+rVV10": -1.22, "optB88-vdW": -1.29, "RPBE": -0.4}, "in_rev-vdW-DF2": {"copies_by_their_bonds": {"O to 2 Ta": 1, "O to 1 Ta": 1}, "bonds_to_the_slab_Å": {"O–Ta": "1.89 to 2.21"}, "to_the_nearest_other_copy_Å": "4.29", "mean_bader_charge_e": -0.59, "work_function_eV": 3.69, "largest_move_of_a_slab_atom_Å": 0.17, "the_last_copy_is_bonded": "O to 1 Ta", "the_last_copy's_wavenumbers_cm-1": "64 89 116 154 238 468 1112 1135 1141 1420 1430 1434 2909 2978 2980", "structure_Å": "C 10.29 0.92 1.86; O 9.64 1.01 0.58; C 7.45 7.51 2.35; O 8.40 7.38 1.32"}}, {"copies": 4, "per_nm²": 3.6, "each_further_copy_eV": {"rev-vdW-DF2": -1.12, "r²SCAN+rVV10": -1.18, "optB88-vdW": -1.26, "RPBE": -0.35, "range": "0.91 eV, 93% of their mean size (0.14 eV without RPBE)", "signs": "agree"}, "mean_of_all_copies_eV": {"rev-vdW-DF2": -1.13, "r²SCAN+rVV10": -1.2, "optB88-vdW": -1.27, "RPBE": -0.38}, "in_rev-vdW-DF2": {"copies_by_their_bonds": {"O to 2 Ta": 2, "O to 1 Ta": 2}, "bonds_to_the_slab_Å": {"O–Ta": "1.89 to 2.21"}, "to_the_nearest_other_copy_Å": "3.84 to 4.43", "mean_bader_charge_e": -0.61, "work_function_eV": 3.2, "largest_move_of_a_slab_atom_Å": 0.19, "the_last_copy_is_bonded": "O to 1 Ta", "the_last_copy's_wavenumbers_cm-1": "36 64 117 156 182 441 1136 1139 1152 1420 1428 1441 2895 2954 2976", "structure_Å": "C 10.28 0.92 1.85; O 9.63 1.01 0.58; C 7.40 7.64 2.31; O 8.40 7.46 1.35; C 4.93 3.52 1.85; O 4.27 3.61 0.58; C 2.67 9.23 2.51; O 3.12 9.82 1.32"}}, {"copies": 6, "per_nm²": 5.4, "each_further_copy_eV": {"rev-vdW-DF2": -0.68, "r²SCAN+rVV10": -0.73, "optB88-vdW": -0.84, "RPBE": 0.19, "range": "1.03 eV, 169% of their mean size (0.16 eV without RPBE)", "signs": "differ, but only by RPBE's"}, "mean_of_all_copies_eV": {"rev-vdW-DF2": -0.98, "r²SCAN+rVV10": -1.04, "optB88-vdW": -1.13, "RPBE": -0.19}, "in_rev-vdW-DF2": {"copies_by_their_bonds": {"O to 1 Ta": 4, "O to 2 Ta": 2}, "bonds_to_the_slab_Å": {"O–Ta": "1.89 to 2.11"}, "to_the_nearest_other_copy_Å": "2.60 to 3.83", "mean_bader_charge_e": -0.59, "work_function_eV": 3.39, "largest_move_of_a_slab_atom_Å": 0.24, "the_last_copy_is_bonded": "O to 2 Ta", "the_last_copy's_wavenumbers_cm-1": "109 152 215 250 364 478 1023 1136 1146 1394 1430 1433 2904 2981 3020", "structure_Å": "C 1.84 0.87 2.06; O 2.91 0.19 1.45; C 8.18 1.31 2.48; O 8.58 1.95 1.30; C 4.99 3.34 1.83; O 4.41 3.49 0.54; C 1.84 6.08 2.06; O 2.91 5.40 1.45; C 8.17 6.53 2.49; O 8.57 7.16 1.30; C 4.99 8.55 1.83; O 4.41 8.70 0.54"}}, {"copies": 7, "per_nm²": 6.3, "each_further_copy_eV": {"rev-vdW-DF2": -0.32, "r²SCAN+rVV10": -0.38, "optB88-vdW": -0.46, "RPBE": 0.77, "range": "1.23 eV, 255% of their mean size (0.14 eV without RPBE)", "signs": "differ, but only by RPBE's"}, "mean_of_all_copies_eV": {"rev-vdW-DF2": -0.89, "r²SCAN+rVV10": -0.95, "optB88-vdW": -1.03, "RPBE": -0.05}, "in_rev-vdW-DF2": {"copies_by_their_bonds": {"O to 1 Ta": 4, "O to 2 Ta": 3}, "bonds_to_the_slab_Å": {"O–Ta": "1.89 to 2.12"}, "to_the_nearest_other_copy_Å": "2.59 to 3.57", "mean_bader_charge_e": -0.6, "work_function_eV": 3.41, "largest_move_of_a_slab_atom_Å": 0.24, "the_last_copy_is_bonded": "O to 2 Ta", "the_last_copy's_wavenumbers_cm-1": "103 135 218 255 368 478 1022 1136 1146 1392 1427 1432 2903 2986 3026", "structure_Å": "C 7.54 8.98 2.15; O 8.33 8.06 1.46; C 2.79 4.62 2.69; O 3.17 4.71 1.35; C 10.45 0.80 1.81; O 9.80 0.89 0.54; C 7.19 3.44 2.06; O 8.26 2.77 1.45; C 3.62 0.85 2.63; O 2.97 0.45 1.45; C 4.18 8.22 1.88; O 4.41 8.75 0.57; C 10.35 5.98 1.83; O 9.76 6.10 0.54"}}, {"copies": 8, "per_nm²": 7.1, "each_further_copy_eV": {"rev-vdW-DF2": -0.18, "r²SCAN+rVV10": -0.22, "optB88-vdW": -0.33, "RPBE": 0.84, "range": "1.17 eV, 298% of their mean size (0.15 eV without RPBE)", "signs": "differ, but only by RPBE's"}, "mean_of_all_copies_eV": {"rev-vdW-DF2": -0.8, "r²SCAN+rVV10": -0.86, "optB88-vdW": -0.95, "RPBE": 0.06}, "in_rev-vdW-DF2": {"copies_by_their_bonds": {"O to 2 Ta": 4, "O to 1 Ta": 4}, "bonds_to_the_slab_Å": {"O–Ta": "1.95 to 2.12"}, "to_the_nearest_other_copy_Å": "2.74", "mean_bader_charge_e": -0.61, "work_function_eV": 3.22, "largest_move_of_a_slab_atom_Å": 0.24, "the_last_copy_is_bonded": "O to 1 Ta", "the_last_copy's_wavenumbers_cm-1": "106 136 169 214 221 432 1096 1131 1143 1418 1435 1443 2870 2916 2941", "structure_Å": "C 5.13 3.44 1.78; O 4.41 3.52 0.54; C -0.26 6.04 1.79; O -0.96 6.13 0.54; C -0.24 0.84 1.78; O -0.96 0.92 0.54; C 5.12 8.65 1.78; O 4.41 8.73 0.54; C 8.60 3.28 2.74; O 8.26 3.02 1.41; C 3.23 5.89 2.74; O 2.89 5.63 1.41; C 3.25 11.11 2.73; O 2.89 10.84 1.41; C 8.62 8.52 2.73; O 8.26 8.23 1.41"}}, {"copies": 10, "per_nm²": 8.9, "each_further_copy_eV": {"rev-vdW-DF2": 0.71, "r²SCAN+rVV10": 0.55, "optB88-vdW": 0.56, "RPBE": 2.15, "range": "1.60 eV, 161% of their mean size (0.16 eV without RPBE)", "signs": "agree"}, "mean_of_all_copies_eV": {"rev-vdW-DF2": -0.5, "r²SCAN+rVV10": -0.58, "optB88-vdW": -0.64, "RPBE": 0.48}, "in_rev-vdW-DF2": {"copies_by_their_bonds": {"O to 2 Ta": 5, "O to 1 Ta": 4, "O to 3 Ta": 1}, "bonds_to_the_slab_Å": {"O–Ta": "1.95 to 2.64"}, "to_the_nearest_other_copy_Å": "2.51 to 2.81", "mean_bader_charge_e": -0.61, "work_function_eV": 3.18, "largest_move_of_a_slab_atom_Å": 0.26, "the_last_copy_is_bonded": "O to 2 Ta", "the_last_copy's_wavenumbers_cm-1": "143 212 239 275 317 360 1028 1119 1162 1409 1437 1445 2894 2971 3049", "structure_Å": "C 5.47 8.91 1.67; O 4.58 8.88 0.54; C 1.96 3.90 2.11; O 2.41 3.84 0.77; C 4.96 3.25 1.76; O 4.89 3.77 0.43; C 6.91 5.75 2.36; O 7.39 5.44 1.09; C 10.14 5.88 1.85; O 9.89 6.19 0.49; C 3.21 10.87 2.84; O 2.97 10.83 1.46; C 8.92 8.84 2.63; O 8.40 8.32 1.43; C 8.32 2.49 2.77; O 8.15 2.70 1.41; C 10.79 0.86 1.66; O 9.86 0.86 0.57; C 2.80 7.36 2.10; O 2.52 6.83 0.81"}}, {"copies": 12, "per_nm²": 10.7, "each_further_copy_eV": {"rev-vdW-DF2": 1.39, "r²SCAN+rVV10": 1.29, "optB88-vdW": 1.23, "RPBE": 2.71, "range": "1.48 eV, 89% of their mean size (0.16 eV without RPBE)", "signs": "agree"}, "mean_of_all_copies_eV": {"rev-vdW-DF2": -0.18, "r²SCAN+rVV10": -0.27, "optB88-vdW": -0.33, "RPBE": 0.85}, "in_rev-vdW-DF2": {"copies_by_their_bonds": {"O to 1 Ta": 6, "O to 2 Ta": 4, "O to 3 Ta": 2}, "bonds_to_the_slab_Å": {"O–Ta": "1.95 to 2.55"}, "to_the_nearest_other_copy_Å": "2.52 to 2.67", "mean_bader_charge_e": -0.6, "work_function_eV": 3.22, "largest_move_of_a_slab_atom_Å": 0.37, "the_last_copy_is_bonded": "O to 3 Ta", "the_last_copy's_wavenumbers_cm-1": "248 292 315 349 396 490 1003 1148 1172 1417 1442 1459 2992 3074 3133", "structure_Å": "C 1.99 3.36 1.98; O 2.51 3.46 0.66; C 6.79 0.50 2.32; O 7.40 0.21 1.09; C 3.21 0.67 2.98; O 3.11 0.63 1.58; C 3.21 5.88 2.98; O 3.11 5.84 1.59; C 8.99 3.10 2.79; O 8.46 2.90 1.51; C 5.20 8.46 1.74; O 4.99 9.04 0.45; C 10.23 5.75 1.80; O 9.90 6.12 0.48; C 10.24 0.54 1.80; O 9.90 0.91 0.48; C 1.99 8.57 1.98; O 2.51 8.67 0.66; C 8.99 8.31 2.79; O 8.46 8.11 1.51; C 6.79 5.71 2.32; O 7.40 5.41 1.09; C 5.20 3.25 1.74; O 4.99 3.83 0.45"}}, {"copies": 13, "per_nm²": 11.6, "mean_of_all_copies_eV": {"rev-vdW-DF2": 0.05, "r²SCAN+rVV10": -0.02, "optB88-vdW": -0.11, "RPBE": 1.08}, "in_rev-vdW-DF2": {"copies_by_their_bonds": {"O to 1 Ta": 7, "O to 2 Ta": 5, "O to 3 Ta": 1}, "bonds_to_the_slab_Å": {"O–Ta": "1.93 to 2.48"}, "to_the_nearest_other_copy_Å": "2.49 to 2.73", "mean_bader_charge_e": -0.6, "work_function_eV": 3.06, "largest_move_of_a_slab_atom_Å": 1.4, "the_last_copy_is_bonded": "O to 1 Ta", "the_last_copy's_wavenumbers_cm-1": "190 275 279 345 389 535 1043 1127 1138 1423 1453 1456 2919 2974 2983", "structure_Å": "C 10.00 5.73 1.85; O 9.90 6.16 0.50; C 10.03 0.57 1.84; O 9.82 0.88 0.48; C 4.23 9.85 3.92; O 3.95 10.08 2.58; C 5.04 3.25 1.79; O 4.88 3.76 0.47; C 5.52 8.34 1.55; O 4.97 9.05 0.42; C 6.72 5.66 2.28; O 7.37 5.38 1.07; C 6.75 11.11 2.35; O 7.21 10.81 1.06; C 1.82 -2.13 2.08; O 2.44 -1.79 0.85; C 1.80 3.81 1.93; O 2.39 3.65 0.66; C 8.93 3.09 2.85; O 8.47 2.91 1.54; C 8.93 8.30 2.82; O 8.49 8.19 1.50; C 3.39 5.95 2.99; O 3.32 5.92 1.60; C 1.98 1.22 3.25; O 2.11 1.17 1.85"}}, {"copies": 14, "per_nm²": 12.5, "mean_of_all_copies_eV": {"rev-vdW-DF2": 0.32, "r²SCAN+rVV10": 0.23, "optB88-vdW": 0.16, "RPBE": 1.4}, "in_rev-vdW-DF2": {"copies_by_their_bonds": {"O to 2 Ta": 8, "O to 1 Ta": 4, "O to 3 Ta": 2}, "bonds_to_the_slab_Å": {"O–Ta": "1.97 to 2.44"}, "to_the_nearest_other_copy_Å": "2.49 to 2.60", "mean_bader_charge_e": -0.63, "work_function_eV": 2.54, "largest_move_of_a_slab_atom_Å": 1.55, "the_last_copy_is_bonded": "O to 3 Ta", "the_last_copy's_wavenumbers_cm-1": "282 317 376 429 504 516 1019 1147 1185 1419 1462 1484 3054 3155 3258", "structure_Å": "C 8.69 3.16 3.06; O 8.59 3.06 1.68; C 0.73 7.05 3.86; O 0.79 7.28 2.48; C 8.70 8.37 3.06; O 8.59 8.27 1.68; C 2.41 4.23 2.45; O 2.20 3.85 1.10; C 0.73 1.85 3.85; O 0.78 2.08 2.48; C 3.70 6.72 2.40; O 3.02 6.42 1.20; C 5.61 3.56 1.48; O 4.61 3.56 0.48; C 2.40 9.44 2.46; O 2.20 9.06 1.10; C 9.98 0.19 1.76; O 10.24 0.95 0.58; C 7.14 0.82 2.02; O 7.70 0.94 0.73; C 5.60 8.77 1.48; O 4.61 8.77 0.48; C 3.70 1.51 2.40; O 3.02 1.21 1.20; C 7.14 6.04 2.03; O 7.70 6.15 0.73; C 9.97 5.40 1.76; O 10.24 6.16 0.58"}}], "denser_layers": "The search stopped once further copies bound over 3.5 eV more weakly than a lone one on PET-MAD. Beyond 12 in the cell further copies bind over 3.5 eV more weakly than a lone one in rev-vdW-DF2, so those rows are forced packings. A real layer may saturate well before that, or take up more by rebuilding the face further.", "whether_the_methods_agree_on_further_copies": {"margin_eV": 0.05, "on_each_member's_sign": {"agree": 5, "disagree": 3}, "on_each_pair's_order": {"agree": 25, "disagree": 0, "too_close_to_tell": 3}}, "doubts": ["Some of these results are doubtful; see the notes after them."], "notes_on_the_results": {"doubts": ["With 13, 14 in the cell, atoms of the slab move by up to 1.6 Å, which the listed structures don't show. So those energies include a lifting of atoms or a rebuilding of the face, which wasn't searched for itself. They can lie several eV a cell above the lowest, so no further copy's energy is listed between such a row and the next."]}, "run_times": ["a search for a fragment's layers with the learned potential PET-MAD (166 atoms): 6,730 s on 16 vCPUs (AMD EPYC).", "anneals by molecular dynamics, and relaxations with a learned potential, and not DFT, 10 runs (101 to 166 atoms): 81 to 153 s each on one shared H100.", "relaxations with a learned potential, and not DFT, 10 runs (101 to 166 atoms): 1 to 4 s each on one shared H100.", "rev-vdW-DF2 relaxation of a slab in our DFT code, 43 runs (96 to 166 atoms): 72 to 891 s each on 16 vCPUs (AMD EPYC, Intel Xeon).", "rev-vdW-DF2 single point on a slab in our DFT code, with a search for lower electronic states, 10 runs (96 to 166 atoms): 88 to 2,236 s each on 16 vCPUs (AMD EPYC, Intel Xeon).", "r²SCAN+rVV10 single point on a slab in our DFT code, with a search for lower electronic states, 11 runs (96 to 166 atoms): 280 to 1,011 s each on 16 vCPUs (AMD EPYC, Intel Xeon).", "optB88-vdW single point on a slab in our DFT code, with a search for lower electronic states, 11 runs (96 to 166 atoms): 108 to 357 s each on 16 vCPUs (AMD EPYC, Intel Xeon).", "RPBE single point on a slab in our DFT code, with a search for lower electronic states, 11 runs (96 to 166 atoms): 85 to 246 s each on 16 vCPUs (AMD EPYC, Intel Xeon).", "rev-vdW-DF2 force constants of an adsorbate by finite differences in our DFT code, 10 runs (101 to 166 atoms): 823 to 2,405 s each on 16 vCPUs (AMD EPYC, Intel Xeon).", "a run of our DFT code that needed more memory, 2 runs (146 to 156 atoms): 435 to 1,399 s each on 16 vCPUs (AMD EPYC, Intel Xeon).", "rev-vdW-DF2 single point on a slab in our DFT code, with a search for lower electronic states, 2 runs (146 to 156 atoms): 826 to 884 s each on 32 vCPUs (Intel Xeon)."]}